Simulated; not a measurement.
{"material": "amorphous SiO₂/largely crystalline HfO₂ with an oxide layer of 50% Sc and 50% Y", "family": "dipole layers between amorphous silica and largely crystalline hafnia", "design": {"dopant": "Y", "codopant": "Sc", "share": 50}, "added_cations_1e14_per_cm2": {"Sc": 3.63, "Y": 3.63}, "method": "Learned potentials made this structure. NEP89 quenched the two films, and PET-MAD relaxed them, and then, with every mass set to 25 u, melted the middle of the stack at 5000 K, held it at 3200 K for 4.5 ps, cooled it to 1400 K in 9 ps and then to 100 K, and relaxed it. r²SCAN at 500 eV (PAW, Γ point, dipole correction) then relaxed it for up to 12 steps, towards 0.12 eV/Å. Atoms tagged 0 stayed where the potentials put them, and those tagged 2 moved as one body. The undoped stacks' and crystalline oxides' values were calculated beforehand in the DFT code, with the same PAW files. A threshold shift is the vacuum step of a blank, which is the same stack with a layer of HfO₂, less this stack's.", "check_against_measurements": "This method missed its check: for six elements, differences between mean shifts were 0.32 V off, where 0.25 was allowed and predicting no change gives 0.44. That supports a large change's direction, and not its size. The other quantities are unchecked. Measured with Sc alone, in other stacks: −0.05 V for a whole film of its oxide, with fixed charge taken out (Adachi et al., ECS Transactions 11(4), 157, 2007). Measured with Y alone, in other stacks: −0.14 V for 0.1 nm of its oxide, and −0.22 V for 0.7 nm (Zheng et al., IEEE Transactions on Electron Devices, 2022).", "limits": "There is no silicon channel, gate metal or fixed charge, and the layer was put at the interface by hand. The potentials have no explicit long-range electrostatics. PET-MAD's energies favour large dipoles more than r²SCAN's do, so it probably exaggerates differences between layers. The slab's free faces can set its gap. The melt's height is fixed by an assumed volume for each oxide, which the added thickness mostly repeats.", "note": "This is one small glass. Its step scatters from glass to glass by 0.6 to 1.2 V, depending on the layer, so only the mean of many is a prediction. A state's shares are as the DFT code divides it among the atoms, and another division would give other shares.", "zero_of_the_shifts": "The blank only adds HfO₂ to HfO₂, which should shift nothing, yet its vacuum step lies 0.26 ± 0.05 V from that of the stack with no layer, for an unknown cause. So the zero of these shifts is unsure by about that much, and those from the blank were mostly more negative than the measured ones.", "threshold_shift_of_all_cells_V": {"mean": -0.287, "standard_error": 0.081, "cells": 128, "mean_from_the_stack_with_no_layer": -0.023}, "r2SCAN": {"vacuum_step_hafnia_less_silica_eV": -1.669, "slab_gap_eV": 4.478, "highest_filled_state_shares": {"O": 0.96, "Si": 0.0, "Hf": 0.04, "Sc": 0.0, "Y": 0.0}, "lowest_empty_state_shares": {"O": 0.39, "Si": 0.0, "Hf": 0.57, "Sc": 0.02, "Y": 0.02}, "threshold_shift_V": 0.208, "largest_force_left_eV_per_angstrom": 0.119, "dopants": {"Sc": {"effective_coordination_number": 4.29, "oxygen_bond_angstrom": 2.029, "share_of_its_oxygens_on_Si": 0.44, "share_of_its_oxygens_on_Hf": 0.44}, "Y": {"effective_coordination_number": 5.34, "oxygen_bond_angstrom": 2.277, "share_of_its_oxygens_on_Si": 0.33, "share_of_its_oxygens_on_Hf": 0.56}}, "Si_O_Si_bridges": 43, "oxygens_on_one_Si": 10, "O_O_bonds": 0}, "structure_from_the_learned_potentials": {"cell_angstrom": [10.5, 10.5, 29.0], "elements": "O Si O O O O O O O O O O O Si Si Si O O Si Si O O O O Si Si O Si Si O Si O Si O O O O Si O Si Si O O O Si O O O O O Si O O O O O O O Si O Si O Si O O Si Si Si Si O O O Hf O O Hf Hf O O O O O O O O O O O O Hf O O O Hf O Hf O O O O O O Hf O Hf O O Hf Hf Hf O O Hf O O O Hf Hf O O O O Hf O Hf Hf O Hf O Hf O Hf O O Hf Hf O O O Hf O O O Hf Sc O O O O O O O Sc O Sc O O Y O Y O Sc Y Y", "tags": "01100111000100001100110111110001100100111000001010010110000111100011001111121122222111212221111211212221112211212222112211212122112221122211121211111111111111111111", "positions_angstrom": [[9.02, 7.674, 6.145], [8.645, 8.404, 12.203], [3.687, 7.68, 10.653], [6.569, 7.898, 8.755], [5.704, 0.952, 7.797], [5.69, 8.815, 11.825], [4.82, 0.656, 14.874], [1.923, 9.461, 9.85], [7.184, 9.766, 6.207], [5.627, 4.313, 5.579], [6.888, 3.154, 7.464], [9.437, 3.226, 12.501], [9.786, 10.264, 6.105], [10.114, 6.482, 6.483], [3.222, 9.884, 6.425], [6.782, 3.162, 5.836], [7.912, 7.329, 13.139], [1.749, 7.221, 13.624], [4.653, 4.762, 6.845], [9.652, 3.538, 6.12], [5.777, 6.27, 10.541], [1.237, 7.132, 10.863], [3.261, 10.345, 7.977], [5.653, 2.658, 9.878], [3.398, 1.365, 15.164], [2.274, 7.86, 9.872], [2.447, 1.636, 9.953], [0.712, 7.083, 12.394], [9.175, 4.836, 8.742], [6.327, 1.685, 5.345], [5.993, 0.391, 6.273], [7.022, 10.178, 10.007], [2.236, 2.324, 11.407], [0.166, 2.249, 5.978], [3.303, 5.57, 6.42], [10.474, 5.636, 12.472], [5.41, 5.811, 7.811], [2.508, 6.942, 6.837], [5.805, 1.001, 11.924], [5.365, 2.515, 11.488], [7.717, 8.845, 9.398], [2.224, 7.022, 8.43], [3.272, 8.268, 6.345], [9.987, 6.098, 8.075], [8.67, 9.215, 6.636], [1.891, 0.118, 5.804], [8.466, 8.07, 10.612], [4.352, 3.371, 7.681], [6.003, 3.59, 12.458], [10.084, 5.055, 5.673], [0.534, 0.724, 6.507], [9.773, 4.434, 10.16], [1.067, 7.062, 6.126], [1.48, 1.254, 12.377], [2.159, 0.402, 14.684], [8.748, 9.251, 8.257], [8.274, 3.358, 5.264], [9.363, 3.619, 7.703], [5.638, 2.512, 8.27], [3.548, 5.869, 19.154], [6.583, 10.158, 11.566], [4.98, 6.724, 13.017], [10.341, 4.231, 11.651], [4.597, 10.316, 5.705], [0.81, 0.624, 8.137], [6.348, 6.304, 9.011], [0.957, 1.243, 13.915], [5.017, 7.353, 11.503], [2.168, 0.381, 9.027], [7.698, 5.417, 9.006], [7.945, 9.884, 12.437], [1.381, 3.68, 11.421], [0.168, 7.693, 17.892], [5.44, 8.533, 18.007], [7.234, 8.633, 20.003], [1.987, 0.643, 23.304], [2.18, 9.714, 19.61], [0.156, 8.932, 16.201], [3.736, 7.042, 23.735], [3.736, 9.849, 23.676], [7.235, 9.851, 23.684], [7.238, 1.792, 23.734], [3.737, 4.599, 23.681], [5.658, 3.217, 18.047], [7.255, 3.429, 20.115], [1.386, 6.604, 16.584], [8.977, 4.646, 21.728], [1.904, 3.822, 17.867], [8.986, 7.367, 21.92], [8.986, 0.645, 23.306], [5.485, 9.894, 21.722], [3.808, 8.373, 15.865], [7.293, 6.88, 16.079], [5.5, 9.938, 19.588], [9.685, 4.574, 15.353], [1.987, 5.894, 23.308], [8.984, 6.229, 17.853], [3.645, 5.513, 15.818], [8.976, 9.894, 21.722], [8.735, 8.757, 17.95], [7.235, 4.602, 23.689], [5.486, 4.646, 21.727], [5.488, 0.644, 23.308], [7.934, 1.982, 15.775], [5.452, 4.701, 19.439], [3.878, 8.702, 20.182], [3.737, 1.79, 23.734], [0.238, 3.23, 22.208], [8.84, 9.967, 19.597], [1.845, 4.867, 19.65], [1.984, 4.641, 21.726], [3.881, 0.593, 19.455], [3.739, 8.479, 22.205], [1.988, 2.115, 21.916], [5.487, 7.367, 21.922], [1.984, 9.89, 21.721], [3.794, 6.85, 17.311], [9.052, 4.868, 19.562], [0.235, 9.849, 23.674], [0.238, 7.042, 23.734], [1.389, 0.918, 18.936], [0.172, 3.634, 20.105], [0.237, 8.479, 22.204], [7.212, 5.924, 19.731], [7.237, 3.235, 22.211], [7.157, 7.324, 18.25], [7.238, 7.043, 23.736], [3.738, 3.23, 22.208], [0.176, 8.933, 19.87], [7.397, 2.071, 18.564], [0.239, 1.79, 23.733], [8.986, 5.896, 23.311], [5.489, 2.117, 21.922], [8.479, 3.772, 17.933], [8.075, 5.012, 16.318], [5.488, 5.895, 23.312], [8.987, 2.118, 21.92], [0.236, 4.6, 23.679], [2.158, 8.352, 18.15], [2.863, 2.098, 18.57], [3.631, 3.426, 20.026], [1.987, 7.364, 21.918], [7.169, 0.682, 20.014], [7.236, 8.484, 22.208], [9.28, 2.798, 14.386], [3.626, 2.926, 14.749], [10.211, 8.369, 12.578], [9.011, 0.861, 18.175], [6.136, 0.622, 17.619], [0.912, 2.737, 14.569], [3.751, 2.697, 11.836], [6.499, 4.362, 15.193], [1.814, 8.261, 15.293], [9.985, 0.718, 14.294], [5.271, 9.773, 16.32], [5.634, 5.949, 17.806], [6.914, 9.381, 15.338], [1.601, 4.53, 15.793], [0.359, 6.159, 19.43], [5.828, 2.412, 15.948], [3.408, 1.428, 16.788], [6.552, 7.653, 14.397], [8.833, 10.323, 16.09], [4.769, 4.687, 13.841]]}, "structure_after_r2SCAN": {"cell_angstrom": [10.5, 10.5, 29.0], "elements": "O Si O O O O O O O O O O O Si Si Si O O Si Si O O O O Si Si O Si Si O Si O Si O O O O Si O Si Si O O O Si O O O O O Si O O O O O O O Si O Si O Si O O Si Si Si Si O O O Hf O O Hf Hf O O O O O O O O O O O O Hf O O O Hf O Hf O O O O O O Hf O Hf O O Hf Hf Hf O O Hf O O O Hf Hf O O O O Hf O Hf Hf O Hf O Hf O Hf O O Hf Hf O O O Hf O O O Hf Sc O O O O O O O Sc O Sc O O Y O Y O Sc Y Y", "tags": "01100111000100001100110111110001100100111000001010010110000111100011001111121122222111212221111211212221112211212222112211212122112221122211121211111111111111111111", "positions_angstrom": [[9.02, 7.674, 6.145], [8.629, 8.332, 12.186], [3.619, 7.641, 10.682], [6.569, 7.898, 8.755], [5.704, 0.952, 7.797], [5.655, 8.744, 11.836], [4.799, 0.508, 14.623], [1.926, 9.465, 9.856], [7.184, 9.766, 6.207], [5.627, 4.313, 5.579], [6.888, 3.154, 7.464], [9.433, 3.111, 12.398], [9.786, 10.264, 6.105], [10.114, 6.482, 6.483], [3.222, 9.884, 6.425], [6.782, 3.162, 5.836], [7.875, 7.21, 13.04], [1.792, 7.09, 13.487], [4.653, 4.762, 6.845], [9.652, 3.538, 6.12], [5.736, 6.243, 10.515], [1.141, 7.121, 10.791], [3.261, 10.345, 7.977], [5.654, 2.64, 9.876], [3.377, 1.169, 14.998], [2.233, 7.853, 9.863], [2.486, 1.659, 9.906], [0.674, 7.01, 12.332], [9.175, 4.836, 8.742], [6.327, 1.685, 5.345], [5.993, 0.391, 6.273], [7.006, 10.136, 10.022], [2.249, 2.304, 11.37], [0.166, 2.249, 5.978], [3.303, 5.57, 6.42], [10.426, 5.573, 12.436], [5.41, 5.811, 7.811], [2.508, 6.942, 6.837], [5.747, 0.921, 11.893], [5.37, 2.452, 11.473], [7.725, 8.831, 9.395], [2.224, 7.022, 8.43], [3.272, 8.268, 6.345], [9.987, 6.098, 8.075], [8.67, 9.215, 6.636], [1.891, 0.118, 5.804], [8.498, 8.048, 10.585], [4.352, 3.371, 7.681], [6.043, 3.482, 12.464], [10.084, 5.055, 5.673], [0.534, 0.724, 6.507], [9.799, 4.399, 10.129], [1.067, 7.062, 6.126], [1.49, 1.179, 12.264], [2.121, 0.218, 14.534], [8.748, 9.251, 8.257], [8.274, 3.358, 5.264], [9.363, 3.619, 7.703], [5.638, 2.512, 8.27], [3.478, 5.669, 18.964], [6.552, 10.085, 11.572], [4.936, 6.618, 12.973], [10.332, 4.169, 11.619], [4.597, 10.316, 5.705], [0.81, 0.624, 8.137], [6.348, 6.304, 9.011], [0.925, 1.08, 13.784], [4.963, 7.299, 11.486], [2.168, 0.381, 9.027], [7.698, 5.417, 9.006], [7.91, 9.8, 12.445], [1.394, 3.658, 11.436], [0.118, 7.506, 17.717], [5.372, 8.346, 17.817], [7.188, 8.433, 19.812], [1.945, 0.428, 23.1], [2.154, 9.527, 19.412], [0.112, 8.76, 16.058], [3.694, 6.826, 23.531], [3.694, 9.633, 23.472], [7.193, 9.635, 23.48], [7.196, 1.577, 23.53], [3.694, 4.384, 23.477], [5.59, 3.002, 17.861], [7.209, 3.223, 19.916], [1.336, 6.43, 16.412], [8.934, 4.431, 21.524], [1.902, 3.585, 17.658], [8.943, 7.152, 21.716], [8.943, 0.43, 23.102], [5.443, 9.679, 21.518], [3.78, 8.201, 15.69], [7.256, 6.726, 15.931], [5.469, 9.747, 19.398], [9.643, 4.394, 15.199], [1.944, 5.678, 23.104], [8.944, 6.058, 17.695], [3.608, 5.368, 15.663], [8.933, 9.679, 21.518], [8.675, 8.578, 17.76], [7.192, 4.386, 23.485], [5.443, 4.43, 21.523], [5.445, 0.429, 23.104], [7.909, 1.778, 15.625], [5.407, 4.49, 19.244], [3.842, 8.496, 19.975], [3.694, 1.574, 23.53], [0.195, 3.015, 22.004], [8.801, 9.776, 19.398], [1.802, 4.627, 19.446], [1.942, 4.426, 21.522], [3.858, 0.405, 19.312], [3.696, 8.264, 22.001], [1.945, 1.9, 21.712], [5.444, 7.151, 21.718], [1.942, 9.675, 21.517], [3.76, 6.703, 17.17], [9.012, 4.672, 19.368], [0.192, 9.634, 23.47], [0.195, 6.826, 23.53], [1.392, 0.724, 18.69], [0.12, 3.414, 19.898], [0.195, 8.263, 22.0], [7.173, 5.719, 19.546], [7.194, 3.02, 22.007], [7.102, 7.138, 18.079], [7.196, 6.828, 23.532], [3.695, 3.015, 22.004], [0.144, 8.737, 19.656], [7.364, 1.868, 18.372], [0.196, 1.575, 23.529], [8.943, 5.68, 23.107], [5.447, 1.902, 21.718], [8.415, 3.597, 17.739], [8.039, 4.864, 16.149], [5.445, 5.679, 23.108], [8.944, 1.903, 21.716], [0.193, 4.384, 23.475], [2.136, 8.18, 17.941], [2.884, 1.877, 18.344], [3.587, 3.216, 19.83], [1.944, 7.149, 21.714], [7.143, 0.485, 19.834], [7.194, 8.269, 22.004], [9.248, 2.617, 14.26], [3.54, 2.766, 14.7], [10.186, 8.294, 12.613], [8.992, 0.68, 17.999], [6.107, 0.429, 17.455], [0.864, 2.554, 14.472], [3.757, 2.694, 11.83], [6.437, 4.204, 15.1], [1.787, 8.116, 15.164], [9.956, 0.543, 14.129], [5.172, 9.641, 16.159], [5.58, 5.765, 17.647], [6.835, 9.239, 15.203], [1.574, 4.358, 15.63], [0.336, 5.938, 19.228], [5.82, 2.224, 15.749], [3.471, 1.058, 16.623], [6.485, 7.524, 14.277], [8.781, 10.129, 15.918], [4.693, 4.565, 13.759]]}, "run_times": ["melt and quench of 2 cells with the learned potential PET-MAD, 64 runs (164 atoms): 2,066 to 5,312 s each on 4 vCPUs (AMD EPYC, Intel Xeon).", "r²SCAN relaxation, 128 runs (164 atoms): 88 to 698 s each on 16 vCPUs (AMD EPYC, Intel Xeon).", "HSE06 single point, 4 runs (164 atoms): 453 to 908 s each on 16 vCPUs (AMD EPYC, Intel Xeon)."]}